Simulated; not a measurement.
{"formula": "Ti3Cr2Ga6", "space_group": "Pmmn", "property": "altermagnetism and spin splitting", "method": {"name": "r²SCAN", "program": "The DFT code and BoltzTraP2 26.3.1", "known_error": "Its classing of a given order agreed with a second analysis for all 137 antiferromagnets in our tests, and r²SCAN overstated the largest splitting by 40% in the one metal that we set against photoemission (Yang et al., arXiv:2405.12575)."}, "notes": ["The remaining notes are on the crystal's structure and ground state.", "r²SCAN puts the magnetic metals Cr, Fe and Co too low in energy beside many of their compounds, so one that has been made can seem unstable, most of all where that element is among its competing phases.", "r²SCAN can give a metal moments that are too large, or that the real one lacks, and can choose the wrong order."], "values": {"is_altermagnet": true, "largest_spin_moment_within_a_sphere_μB": 2.81, "wave_type": "d", "mean_splitting_in_the_top_1_eV_of_filled_states_eV": 0.055, "mean_splitting_in_the_bottom_1_eV_of_empty_states_eV": 0.043, "largest_splitting_in_those_filled_states_eV": 0.295, "largest_spin_polarisation_of_a_current_percent": 5, "is_clearly_below_other_sorts_of_order": null, "best_other_order_less_best_altermagnet_meV_per_magnetic_atom": 24}, "structure": {"origin_choice": 2, "cell": {"a": 5.247, "b": 8.538, "c": 7.566}, "sites": [["Ti", "2a", 0.25, 0.25, 0.2223], ["Ti", "4e", 0.25, 0.526, 0.6427], ["Cr", "4c", 0, 0, 0], ["Ga", "2a", 0.25, 0.25, 0.8667], ["Ga", "2b", 0.25, 0.75, 0.9054], ["Ga", "4e", 0.25, 0.5502, 0.2825], ["Ga", "4f", 0.0079, 0.25, 0.5332]], "relaxed_in": "r²SCAN", "starting_structure": "a guess, made by putting other elements into a known structure and scaling its cell"}, "ground_state": {"method": "r²SCAN", "program": "dft", "energy_above_hull_meV_per_atom": 32, "magnetic_order": "antiferromagnetic"}, "notes_on_the_results": {"notes": ["In the calculated order, spins are opposed in all of the Cr–Cr pairs at 2.62 Å. The real crystal's pattern can be another.", "It is an altermagnet, of d-wave type. No translation or inversion takes one spin's atoms to the other's, but a twofold rotation does. So the two spins' bands are split, with a sign that changes across two surfaces through Γ. Of the orders that were searched, the best that isn't an altermagnet lies 24 meV per Cr higher. That compares the best order of each sort on the structure and k-points of the search's rougher runs, and so leaves out what each gains by relaxing. The two oppose about the same shares of the near pairs of spins, so a list of orders by those shares may show them as one. An order that alternates from cell to cell is no altermagnet. For each of the 7 distinct ways to double the cell, the one that is most like this order was also run, with no atom moved from this order's own relaxed structure. The lowest of those, which alternates across the (001) planes, lies 24 meV per Cr higher. The energy that is given for the best other order counts the lowest of the doubled cells too.", "The splittings leave out spin–orbit coupling, and are between each band and the same band of the other spin at its k-point. A mean splitting is over a mesh of 251 k-points that is skewed to keep off the planes where symmetry allows no splitting. The largest splitting found in the top 1 eV of the filled states is 0.29 eV, between −0.51 and −0.22 eV from the Fermi level, at a point near k = (0.22, 0.33, 0.17). Bands are paired in order of energy, which understates a splitting where they cross. By BoltzTraP2, at 300 K and with one relaxation time for both spins, a current is polarised by up to 5%, one way along [3 0 2] and the other way along [3 0 −2]. Here k is in the reciprocal axes of the conventional cell."]}, "run_times": {"this_property": ["r²SCAN single point with band energies (22 atoms, 280 k-points, bands at 125 k-points, spin-polarised): 3.3 min on 16 vCPUs (Intel Xeon).", "BoltzTraP2, band interpolation and Boltzmann transport for one spin (22 atoms, 12 bands, 193 irreducible k-points): 2 s on 16 vCPUs (Intel Xeon).", "r²SCAN single point, 8 runs (spin-polarised): from 46 s (22 atoms, 128 k-points) to 96 s (44 atoms, 64 k-points) on 16 vCPUs (Intel Xeon), summing to 11 min.", "Together these used 3.8 vCPU-hours."]}}